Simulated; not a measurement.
{"formula": "CaIrGeSi2", "space_group": "I4mm", "property": "Bader charges", "method": {"name": "r²SCAN, with Bader's analysis of the density", "program": "our DFT code", "known_error": "In our tests on over 100 crystals, our DFT code's and VASP's mean charges of an element differed by 0.01 e in the median, and by about 0.3 e at most, in perchlorates, where our DFT code's match a calculation with all the electrons."}, "notes": ["A Bader charge is not an oxidation state: in a salt it's usually smaller, and in an alloy it also counts how the atoms share the space.", "Our own script averages the atoms' charges, and gives any maximum of the density on a bond between two like atoms of a non-metal or metalloid to those atoms.", "Electrons between the atoms, as in an electride, count as an atom's unless the density has a maximum there.", "The values leave out spin–orbit coupling."], "values": {"mean_charges_e": {"Ca": 1.41, "Ir": -2.29, "Ge": -0.48, "Si": 0.68}, "mean_basin_volumes_Å3": {"Ca": 13.3, "Ir": 27.3, "Ge": 20.4, "Si": 14.4}}, "structure": {"cell": {"a": 4.221, "c": 10.082}, "sites": [["Ca", "2a", 0, 0, 0], ["Ir", "2a", 0, 0, 0.3452], ["Ge", "2a", 0, 0, 0.5864], ["Si", "4b", 0, 0.5, 0.2415]], "relaxed_in": "r²SCAN", "starting_structure": "a calculated one from the Open Quantum Materials Database"}, "ground_state": {"method": "r²SCAN", "program": "our DFT code", "energy_above_hull_meV_per_atom": 68, "magnetic_order": "none"}, "run_times": {"this_property": ["Our DFT code, r²SCAN single point with Bader charges (5 atoms, 972 k-points): 10 s on 4 vCPUs (AMD EPYC)."]}}